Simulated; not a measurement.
{"formula": "Ti3Ni2Zn3", "space_group": "P-62m", "property": "electric field gradients and quadrupole couplings", "method": {"name": "r²SCAN", "program": "our DFT code", "known_error": "In our tests on 74 crystals, 83 quadrupole couplings of various elements lay typically 10% from the measured ones, and within 25% four times in five, though small ones can be far off."}, "notes": ["The gradients are for atoms at rest. Vzz is the tensor's principal value of largest size. A coupling is the size of eQVzz/h, for the isotope's tabulated quadrupole moment Q (Stone, IAEA, INDC(NDS)-0833, 2021).", "The gradient at Ni is less sure than the known error says. In our repeats of gradients over 0.3 × 10²¹ V/m² that passed our other checks, our DFT code's and VASP's sizes differed by over a quarter at 17 of 48 sites of Ni and 12 of 44 of Ir, against 4% of all others."], "caution": "Some of these results are doubtful; see the notes after them.", "values": {"sites": {"Ti": {"Vzz_1e21_V_per_m2": 3.28, "asymmetry": 0.51, "isotope": "49Ti", "quadrupole_coupling_size_MHz": 19.6, "highest_NQR_line_MHz": 4.09}, "Ni": {"Vzz_1e21_V_per_m2": 3.79, "asymmetry": 0.0, "isotope": "61Ni", "quadrupole_coupling_size_MHz": 14.9, "highest_NQR_line_MHz": 7.43}, "Zn": {"Vzz_1e21_V_per_m2": -4.82, "asymmetry": 0.91, "Vzz_axis": "at right angles to c", "isotope": "67Zn", "quadrupole_coupling_size_MHz": 14.2, "highest_NQR_line_MHz": 3.82}}}, "structure": {"cell": {"a": 6.583, "c": 3.04}, "sites": [["Ti", "3f", 0.4212, 0, 0], ["Ni", "2d", "1/3", "2/3", 0.5], ["Zn", "3g", 0.7703, 0, 0.5]], "relaxed_in": "r²SCAN", "starting_structure": "a calculated one from the Alexandria database"}, "ground_state": {"method": "r²SCAN", "program": "our DFT code", "energy_above_hull_meV_per_atom": 48, "magnetic_order": "none"}, "notes_on_the_results": {"notes": ["At Ti and Ni, a coarser mesh of k-points may change the gradient by up to a quarter, or by 0.04 × 10²¹ V/m² where it is small.", "Where the asymmetry is near 1, Vzz's sign and axis say little."]}, "run_times": {"this_property": ["Our DFT code, r²SCAN single point with electric field gradients (8 atoms, 4,563 k-points): 25 s on 16 vCPUs (AMD EPYC).", "Our DFT code, r²SCAN single point with electric field gradients (8 atoms, 2,100 k-points): 55 s on 4 vCPUs (AMD EPYC).", "Together these used 10 vCPU-minutes."]}}